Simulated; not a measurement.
{"formula": "ScNb5Mo6", "space_group": "Immm", "property": "plasma frequency and Fermi velocity", "method": {"name": "r²SCAN", "program": "The DFT code and BoltzTraP2 26.3.1", "known_error": "In our tests on 28 metals, its plasma frequencies missed the measured ones by 13% in the median and were mostly too high, most of all in the magnets Fe and FeSn, at 1.7 and 2.6 times the measured."}, "notes": ["BoltzTraP2 interpolated the bands from 9786 irreducible k-points. The sums over the Fermi surface are at 300 K, without spin–orbit coupling. The plasma frequency is Drude's, unscreened. All electrons are taken to have one mean free path λ, which isn't calculated. Correlations that make electrons heavier are left out."], "values": {"plasma_frequency_eV": 5.78, "rms_fermi_velocity_1e5_m_per_s": 4.87, "resistivity_times_mean_free_path_1e-16_ohm_m2": 8.02, "lowest_plasma_frequency_eV": 5.29, "highest_plasma_frequency_eV": 6.53, "resistivity_times_mean_free_path_along_best_axis_1e-16_ohm_m2": 6.41, "resistivity_times_mean_free_path_along_worst_axis_1e-16_ohm_m2": 9.19}, "structure": {"cell": {"a": 4.569, "b": 6.47, "c": 13.694}, "sites": [["Sc", "2a", 0, 0, 0], ["Nb", "2d", 0.5, 0, 0.5], ["Nb", "4i", 0, 0, 0.3327], ["Nb", "4j", 0.5, 0, 0.1648], ["Mo", "4h", 0, 0.2408, 0.5], ["Mo", "8l", 0, 0.254, 0.1697]], "relaxed_in": "r²SCAN", "starting_structure": "a calculated one from the Alexandria database"}, "ground_state": {"method": "r²SCAN", "program": "dft", "energy_above_hull_meV_per_atom": 92, "magnetic_order": "none"}, "notes_on_the_results": {"notes": ["The plasma frequency is 6.53 eV along b, 5.45 along a and 5.29 along c, with a root mean square of 5.78. On their own k-mesh, these sums have 0.91 states per eV and atom at the Fermi level.", "The resistivity times λ is 6.41 × 10⁻¹⁶ Ω m² along b, 9.17 along c and 9.19 along a, with a harmonic mean of 8.02."]}, "run_times": {"this_property": ["r²SCAN single point with band energies, 22 runs (12 atoms, 240 k-points): from 9 s (bands at 66 k-points) to 51 s (bands at 1,102 k-points) on 16 vCPUs, summing to 10 min.", "BoltzTraP2, band interpolation and Boltzmann transport, 4 runs (12 atoms, 14 bands): from 6 s (66 irreducible k-points) to 16 s (1,178 irreducible k-points) on 4 vCPUs (Intel Xeon), summing to 39 s.", "BoltzTraP2, band interpolation and Boltzmann transport, 2 runs (12 atoms, 14 bands): 40 s (3,306 irreducible k-points) and 5.3 min (9,786 irreducible k-points) on 32 vCPUs (Intel Xeon).", "Together these used 6.0 vCPU-hours."]}}